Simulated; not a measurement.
{"subject": "Diffusion of one Mn adatom on Ag(111) under 1.5% of biaxial compression", "series": ["Adatoms on Ag(111) under 1.5% of biaxial compression, in which the adatom changes", "Mn adatoms on Ag(111), under strain, in which the biaxial strain changes"], "substrate": "The cell has Ag₆₄ and one adatom, in 11.36 × 11.36 Å at 60°, and is 22.6 Å high. It was cut from the fcc crystal (a = 4.077 Å in r²SCAN+rVV10), with close-packed rows along x, and its lowest 32 atoms are held. The clean slab was relaxed in each semilocal method, also from one random shake, which found nothing lower by over 0.02 eV. No other reconstruction was tried, whatever the real face does.", "method": {"r²SCAN+rVV10": "Plane-wave PAW in the DFT code, with a cutoff of 510 eV (the middle of a smooth one), 3 × 3 k-points centred on Γ, Gaussian smearing of 0.15 eV extrapolated to zero, and a dipole correction. Spin is collinear, with a free moment. Each site and saddle is converged to 0.03 eV/Å on DFT's own forces, and each saddle's DFT curvature along its path is negative or nearly zero, unless a doubt says otherwise. Forces had an SCF tolerance of 1e-6 eV an atom, which is looser than the default. Each energy had the default, and the program's search for lower electronic states.", "PBEsol": "Converged in the same way at its own lattice constant (-0.6%), with a cutoff of 420 eV. Its points began at r²SCAN+rVV10's, and it had no search of its own for other sites or paths.", "RPBE": "Converged in the same way at its own lattice constant (+3.3%), with a cutoff of 420 eV. Its points began at r²SCAN+rVV10's, and it had no search of its own for other sites or paths.", "search": "The learned potential PET-OMat-S v1.0.0, corrected to this case's 13 r²SCAN+rVV10 points, proposed the structures. From 6 unlike places it found 2 sites and traced 1 path between sites, and 4 exchanges with one surface atom, of which DFT followed the lowest if it came within about 0.6 eV of the hops. Every energy here is DFT's, but which sites a saddle joins, and the stability of each point in other directions, rest on that corrected potential. An exchange that DFT didn't follow can still end far below the adatom's lowest site.", "left_out": "The energies have no zero-point or thermal part, and no spin–orbit coupling. The cell is neutral, and the surface has no defects but those named."}, "known_errors": ["No measurement on a strained, capped, alloyed or partly covered metal was compared. Against 87 measured barriers on flat faces, mostly of metals, r²SCAN+rVV10's median error is 26% (0.08 eV), more often too high than too low, which misses our mark of 20%. Between cases that share an adatom or a substrate and differ by over 0.1 eV, it has the right order in 169 of 186 pairs, with a mean error of 47% of the mean difference. The measurements have errors too, and those of different laboratories sometimes differ severalfold. On the 67 that all three have, the median errors are 25% in r²SCAN+rVV10, 26% in PBEsol and 19% in RPBE.", "Against 26 measured adsorption energies of metal atoms, nearly all on metals, r²SCAN+rVV10's median error is 26% (0.53 eV; always guessing the measured median gives 15%), and it binds too strongly in 21. That misses our mark of 10%.", "A harder search from other starts, begun on another potential, was made for 24 random cases of this sort. It changed none of 31 barriers by over 0.03 eV, and 2 more had a value in only one of the searches. Rearranged structures are only met by chance, and it met one over 0.1 eV below the usual search's lowest in 1 of those cases. In one its lowest site was 1.6 eV (20%) higher.", "In 15 random cases on flat metals, two more layers with a finer k-mesh and more vacuum changed barriers by a mean of 0.01 eV (2% of their mean size) and at most 0.03 eV, and adsorption energies by a mean of 0.04 eV (1% or less of their mean size) and at most 0.14 eV. In 1 case the larger cell gave no barrier. In one more the two cells' lowest sites were unlike structures, 2.8 eV apart.", "In 11 random cases on flat metals, a wider cell changed barriers by a mean of 0.01 eV (3% of their mean size) and at most 0.07 eV, and adsorption energies by a mean of 0.04 eV (1% of their mean size) and at most 0.11 eV. In one more the two cells' lowest sites were unlike structures, 1.1 eV apart."], "meanings": "An adsorption energy is from the clean slab and the free atom, and is negative where the atom binds. A barrier for hopping is the highest saddle on the lowest route that was found from the adatom's lowest site to a copy of it, less that site's energy. A structure counts as rearranged, and not as a site, if an atom of the slab has left its place, or if the adatom lies over 2 Å below where it would touch the slab from above (by covalent radii).", "energies_eV": {"barrier for hopping, in the easiest direction": {"r²SCAN+rVV10": 0.044, "PBEsol": 0.05, "RPBE": 0.038}, "adsorption energy": {"r²SCAN+rVV10": -1.957, "PBEsol": -2.25, "RPBE": -1.347}}, "agreement_between_methods": ["The barrier for hopping spans 0.012 eV among these 3 methods, or 27% of their mean size.", "The adsorption energy spans 0.903 eV among these 3 methods, or 49% of their mean size.", "They agree on the sign of each energy that more than one of them gives."], "rates_per_second": {"about": "At 25, 100, 250 and 400 °C, for crossing one copy of that saddle from the site that its barrier counts from, by transition-state theory with no tunnelling or recrossing. Every method takes r²SCAN+rVV10's prefactors, which treat the adatom alone, on a held slab, as a quantum harmonic oscillator. The prefactors haven't been checked against measurements, and an error of 0.1 eV in a barrier changes a rate 49-fold at 25 °C and 5.6-fold at 400 °C.", "hopping, in the easiest direction": {"prefactor": "1.6e12, 1.6e12, 1.6e12, 1.6e12 (from vibrations of 2.1, 2.2 and 4.6 THz at the site, and 2.9 and 4.6 THz across the saddle)", "note": "The barrier is under 3 kT from 25 °C in r²SCAN+rVV10, PBEsol and RPBE. The motion is then no longer by separate hops, and the rate is only a scale.", "r²SCAN+rVV10": "2.8e11, 4.0e11, 5.9e11, 7.3e11", "PBEsol": "2.2e11, 3.3e11, 5.1e11, 6.6e11", "RPBE": "3.5e11, 4.8e11, 6.7e11, 8.1e11", "fastest_over_slowest": "1.6, 1.5, 1.3, 1.2"}}, "routes_in_r²SCAN+rVV10": {"barrier for hopping, in the easiest direction": "Routes of this height span the whole plane. On the corrected potential one of them has 2 moves, of 1.6 and 1.6 Å, and advances by (-1.4, -2.5) Å."}, "sites_and_saddles_in_r²SCAN+rVV10": {"lowest site": {"place": "an fcc hollow (above no atom of the second layer)", "nearest_neighbours_A": "2 Ag at 2.67, 1 Ag at 2.68", "height_over_the_clean_slab's_outermost_atom_A": 2.06, "most_displaced_atom_of_the_slab": "Ag, by 0.04 Å", "adatom's_Bader_charge_e": 0.56, "adatom's_Hirshfeld_moment_muB": 5.06, "cell's_moment_muB": 5.26, "change_in_the_work_function_eV": -0.54, "atoms_around_the_adatom_A": "Mn 0.00 0.00 0.00; Ag -1.44 -0.83 -2.09; Ag 0.00 1.67 -2.09; Ag 1.45 -0.83 -2.09; Ag -2.83 1.64 -2.04; Ag 0.00 -3.27 -2.04; Ag 2.84 1.64 -2.04"}, "saddle of the hop": {"energy_over_the_lowest_site_eV": 0.044, "place": "a bridge", "nearest_neighbours_A": "2 Ag at 2.61, 1 Ag at 3.10", "height_over_the_clean_slab's_outermost_atom_A": 2.05, "most_displaced_atom_of_the_slab": "Ag, by 0.11 Å", "adatom's_Bader_charge_e": 0.56, "adatom's_Hirshfeld_moment_muB": 5.07, "cell's_moment_muB": 5.26, "change_in_the_work_function_eV": -0.54, "adatom's_rough_share_of_the_motion_along_the_path": 0.99, "atoms_around_the_adatom_A": "Mn 0.00 0.00 0.00; Ag -1.49 0.02 -2.14; Ag 1.49 0.02 -2.14; Ag 0.00 -2.39 -1.97; Ag 0.00 2.43 -1.98; Ag -2.85 -2.44 -2.05; Ag 2.85 -2.44 -2.05; Ag -2.84 2.49 -2.05; Ag 2.85 2.49 -2.05"}, "other site 1": {"energy_over_the_lowest_site_eV": 0.007, "place": "an hcp hollow (above an atom of the second layer)", "nearest_neighbours_A": "3 Ag at 2.67", "height_over_the_clean_slab's_outermost_atom_A": 2.06, "most_displaced_atom_of_the_slab": "Ag, by 0.04 Å", "adatom's_Bader_charge_e": 0.57, "adatom's_Hirshfeld_moment_muB": 5.06, "cell's_moment_muB": 5.27, "change_in_the_work_function_eV": -0.54, "atoms_around_the_adatom_A": "Mn 0.00 0.00 0.00; Ag -1.44 0.83 -2.09; Ag 0.00 -1.67 -2.09; Ag 1.45 0.83 -2.09; Ag 0.00 3.27 -2.04; Ag -2.83 -1.64 -2.05; Ag 2.84 -1.64 -2.04"}}, "clean_surface": {"work_function_eV": {"r²SCAN+rVV10": 4.55, "PBEsol": 4.66, "RPBE": 4.27}, "top_layer's_d_band_centre_from_the_Fermi_level_eV": {"r²SCAN+rVV10": {"Ag": -4.51}}}, "free_atom": {"moment_muB": {"r²SCAN+rVV10": 5.0, "PBEsol": 5.0, "RPBE": 5.0}}, "run_times": ["r²SCAN+rVV10 relaxation of a bulk metal in the DFT code (1 atoms): 8 s on 8 vCPUs (AMD EPYC).", "r²SCAN+rVV10 relaxation of a clean slab (64 atoms): 290 s on 16 vCPUs (AMD EPYC).", "search for sites and paths on the learned potential PET-OMat-S v1.0.0 (65 atoms): 125 s on 8 vCPUs (AMD EPYC).", "r²SCAN+rVV10 single points that steer the search in the DFT code, 5 runs (65 atoms): 13 to 18 s each on one H100.", "search for sites and paths on the learned potential PET-OMat-S v1.0.0, corrected to the DFT points so far, 2 runs (65 atoms): 77 to 114 s each on 8 vCPUs (AMD EPYC, Intel Xeon).", "r²SCAN+rVV10 points that settle a minimum, and its search for lower states, in the DFT code, 2 runs (65 atoms): 31 to 34 s each on one H100.", "r²SCAN+rVV10 points that settle a saddle, and its search for lower states, in the DFT code (65 atoms): 39 s on one H100.", "r²SCAN+rVV10 single point of a clean slab, with the search for lower states, in the DFT code (64 atoms): 1,291 s on 16 vCPUs (Intel Xeon).", "r²SCAN+rVV10 states of a free atom in the DFT code (1 atoms): 39 s on 8 vCPUs (AMD EPYC).", "r²SCAN+rVV10 single points for the adatom's vibrations in the DFT code, 2 runs (65 atoms): 38 to 40 s each on one H100.", "PBEsol relaxation of a bulk metal in the DFT code (1 atoms): 8 s on 8 vCPUs (AMD EPYC).", "PBEsol relaxation of a clean slab, 2 runs (64 atoms): 42 to 643 s each on 16 vCPUs (Intel Xeon).", "PBEsol single point of a clean slab, with the search for lower states, in the DFT code (64 atoms): 177 s on 16 vCPUs (AMD EPYC).", "PBEsol states of a free atom in the DFT code (1 atoms): 10 s on 8 vCPUs (AMD EPYC).", "PBEsol points that settle a minimum, and its search for lower states, in the DFT code, 2 runs (65 atoms): 25 to 28 s each on one H100.", "PBEsol points that settle a saddle, and its search for lower states, in the DFT code (65 atoms): 27 s on one H100.", "RPBE relaxation of a bulk metal in the DFT code (1 atoms): 8 s on 8 vCPUs (AMD EPYC).", "RPBE relaxation of a clean slab, 2 runs (64 atoms): 30 to 497 s each on 16 vCPUs (AMD EPYC 9755).", "RPBE single point of a clean slab, with the search for lower states, in the DFT code (64 atoms): 641 s on 16 vCPUs (Intel Xeon).", "RPBE states of a free atom in the DFT code (1 atoms): 13 s on 8 vCPUs (AMD EPYC).", "RPBE points that settle a minimum, and its search for lower states, in the DFT code, 2 runs (65 atoms): 26 s each on one H100.", "RPBE points that settle a saddle, and its search for lower states, in the DFT code (65 atoms): 31 s on one H100."]}